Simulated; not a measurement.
{"formula": "ZrTe3O8", "space_group": "Ia-3", "property": "the electronic and static permittivities, Born charges and optical vibrations at Γ", "method": {"name": "the dielectric response, starting from the crystal as relaxed in HSE06+D3", "program": "our DFT code", "run_in": "HSE06+D3", "as_run": ["Our DFT code calculated the response to a field and the vibrations at Γ by perturbation theory in HSE06+D3, for the relaxed crystal. The force constants come from a coarser k-mesh than usual, and are corrected by the change that r²SCAN shows between the two."], "by_quantity": ["birefringence: HSE06+D3, of the electrons alone, at long wavelengths; in size", "refractive index: HSE06+D3, of the electrons alone, at long wavelengths"], "in_general": "Perturbation theory gives the electronic permittivity and, except in most magnets, the Born charges. Where it can't take the ground state's functional, another stands in. Harmonic vibrations give the ions' part. Against measurements, r²SCAN's electronic permittivity was typically 5% off (HSE06's 2%), at worst 31% high or 66% low, and the top frequency 3%. Across 120 crystals, r²SCAN's static permittivity was typically 4% off below 20, and 21% above. Our DFT code gives the electrons' response and force constants. A repeat uses VASP. Our own scripts take slopes where runs give only forces or Berry phases, impose symmetry and sum rules, find the modes, and apply Gonze and Lee's formulas."}, "notes": ["Our DFT code calculated the response to a field and the vibrations at Γ by perturbation theory in HSE06+D3, for the relaxed crystal. The force constants come from a coarser k-mesh than usual, and are corrected by the change that r²SCAN shows between the two."], "caution": "Some of these results are doubtful; see the notes after them.", "values": {"electronic_permittivity": 4.22, "static_permittivity": null, "refractive_index": 2.054, "birefringence": 0, "lowest_optical_vibration_at_Γ_in_cm⁻¹": -56, "highest_vibration_at_Γ_without_the_longitudinal_shift_in_cm⁻¹": 901, "highest_vibration_at_Γ_with_the_longitudinal_shift_in_cm⁻¹": 901}, "structure": {"cell": {"a": 11.163}, "sites": [["Zr", "8a", 0, 0, 0], ["Te", "24d", 0.2096, 0, 0.25], ["O", "16c", 0.1676, 0.1676, 0.1676], ["O", "48e", 0.0658, 0.1368, 0.6059]], "relaxed_in": "HSE06+D3", "starting_structure": "a measured one from the Crystallography Open Database"}, "notes_on_the_results": {"notes": ["Electronic permittivity ε∞, with the ions held: 4.22. Well below the gap and above the vibrations, the mean gives a refractive index of 2.054.", "Born charges in e, as means over directions: Zr +6.00, Te +4.38 (principal values +2.96, +3.71 and +6.47), O1 −2.61 (principal values −3.42, −3.42 and −0.99), O2 −2.32 (principal values −3.99, −1.88 and −1.09).", "The static permittivity is too unsure to count as a result. A vibration at Γ is imaginary, at 56i cm⁻¹, so in HSE06+D3 the crystal would distort, unless zero-point motion or heat holds it. The ions' response holds only at a minimum. Moving the atoms along the vibration at 56i cm⁻¹ would lower the space group to R-3 or C2/c, or further, depending on how its components are combined. From the electrons and the real vibrations alone, the static permittivity would be 18.2.", "Optical vibrations at Γ, without the longitudinal shift, run from 56i to 901 cm⁻¹, and number 141. Other imaginary ones lie at 56i cm⁻¹. The lowest one's kinetic energy is 99% Te, and the highest one's 95% O. With the field that a long polar wave brings, the polar vibrations reach 844 cm⁻¹ at most, so the highest frequency is still the 901 of one that isn't polar."], "on_the_method": {"caveats": ["The static permittivity is too unsure to count as a result. A vibration at Γ is imaginary, at 56i cm⁻¹, so in HSE06+D3 the crystal would distort, unless zero-point motion or heat holds it.", "Other imaginary ones lie at 56i cm⁻¹."]}}, "run_times": {"this_calculation": ["Our DFT code, HSE06+D3 DFPT Γ-point phonons with their ground state (48 atoms, 2×2×2 k-mesh): 6.1 min on 32 vCPUs (AMD EPYC).", "Our DFT code, r²SCAN DFPT Γ-point phonons with their ground state, 2 runs (48 atoms): 34 s (2×2×2 k-mesh) and 97 s (3×3×3 k-mesh) on 16 vCPUs (AMD EPYC).", "Our DFT code, HSE06 single point (48 atoms, 2×2×2 k-mesh): 23 s on 16 vCPUs (AMD EPYC).", "Our DFT code, HSE06 DFPT permittivity and Born charges with their ground state (48 atoms, 2×2×2 k-mesh): 7.8 min on 32 vCPUs (Intel Xeon).", "Together these used 8.1 vCPU-hours."]}}